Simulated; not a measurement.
{"formula": "HfZrO4", "space_group": "Cmmm", "property": "a dopant's or impurity's charge states, levels and formation energy", "of": {"defect": "B on Hf's site"}, "series": ["Guests on Hf's site in HfZrO4 (Cmmm)", "B on Hf's site in different crystals"], "results": {"r²SCAN": {"method": {"name": "r²SCAN supercell at one k-point, searched from several starting structures in PBEsol, corrected for its size, and set against HSE06's band edges, with the energies of the states that are stable or nearly so from a larger supercell of 144 atoms", "program": "VASP 6.6.1 for the supercells and the alignment of the band edges, and our DFT code for the host's permittivities, gap in HSE06 and competing phases, with our own scripts for the search, the relaxations and the size correction", "known_error": "As it's run here, 23 levels of single acceptors were 0.20 eV from measured ones on average, or 48% of their mean depth, and mostly too deep. It gave no value for 1 more, which may be the harder ones. The tests of the method as it's run here weren't blind: the calculation, and our rules for which values count, were refined after results on those cases had been seen, though nothing was fitted to them. With earlier builds and no larger supercell, a blind test missed our pass mark on 15 acceptors, whose depths were 0.20 eV from measured ones on average (75% of the mean depth), and mostly too large. Formation energies were checked only for 8 interstitial 3d metals in Si, and were 0.43 eV (16%) from measured ones on average, and mostly too low.", "formation_energies": "They are VASP's, all lowered by 0.27 eV, which is our DFT code's difference from it on single points at a charge of −1, each with its own elements. That is because VASP's PAW files here are lighter. At a charge of +3 the shifted energy still lies about 0.19 eV above our DFT code's."}, "values": {"host_band_gap_in_HSE06_eV": 5.3, "stable_charges": null, "transition_levels": [{"charges": "+3/+2", "above_valence_band_eV": 0.86, "below_conduction_band_eV": 4.44}, {"charges": "+2/+1", "above_valence_band_eV": null, "below_conduction_band_eV": null}, {"charges": "+1/-1", "above_valence_band_eV": null, "below_conduction_band_eV": null}], "formation_energy_with_fermi_level_at_valence_band_top_eV": {"+3": 5.39, "+2": 6.24, "+1": null, "-1": 8.96}, "formation_energy_with_fermi_level_in_mid_gap_eV": 6.31, "growth_for_these_energies": {"chemical_potentials_from_elements_at_0_K_eV": {"B": 0.0, "Hf": 0.0}}, "unpaired_electrons": {"+3": 0, "+2": 1, "+1": 0, "-1": 0}}, "bader_charges": {"method": "Bader's partition of r²SCAN's density in our DFT code, on VASP's structures and spins, in units of e. They are usually much smaller than formal charges.", "by_the_cell's_charge": {"+3": {"guest": 2.42, "atom_that_it_replaces": 2.75, "nearest_neighbours": [{"element": "O", "count": 3, "mean_charge": -1.5, "in_the_perfect_crystal": -1.37}]}, "+2": {"guest": 2.42, "atom_that_it_replaces": 2.75, "nearest_neighbours": [{"element": "O", "count": 4, "mean_charge": -1.23, "in_the_perfect_crystal": -1.37}]}, "−1": {"guest": 2.42, "atom_that_it_replaces": 2.75, "nearest_neighbours": [{"element": "O", "count": 3, "mean_charge": -1.54, "in_the_perfect_crystal": -1.37}]}}}, "second_code": {"method": "Our DFT code repeated the stable states in r²SCAN as single points on VASP's structures and spins, with its own PAW files and its own energies of the elements. It then searched each for a lower electronic state, with the spin free and the atoms held. The structures, the band edges, any change in a larger supercell and any hydrogen-like estimate are taken from the first calculation, so those aren't checked.", "levels_above_valence_band": {"(+3/+2)": {"VASP_eV": 0.86, "dft_eV": 0.9, "difference_as_percent_of_the_gap": 0.7}}, "formation_energy_from_the_elements_in_mid_gap": {"VASP_eV": 6.58, "dft_eV": 6.31, "difference_as_percent": -4.1}, "search_by_charge": {"+3": "It found no state more than 0.05 eV lower.", "+2": "It found no state more than 0.05 eV lower.", "−1": "It found no state more than 0.05 eV lower."}}, "g0w0": {"method": "Our DFT code ran G₀W₀ from r²SCAN, without spin–orbit coupling, on the host's own cell, with a k-mesh of 5×3×3, and on the defect's closed shells, with the supercell's 72 sites and one k-point. A closed shell's quasiparticle gives the level with the atoms held, and our own code corrects that for the cell's size, taking its charge as a point. VASP's energy of the relaxation that follows is added where an electron leaves, and subtracted where one arrives. A level that takes several electrons at once is the mean of its steps. These levels weren't converged in the cell's size or checked against measurements, and a d or f level can depend strongly on the functional from which G₀W₀ starts.", "host's_gap_eV": 5.73, "levels": {"(+3/+2)": {"r²SCAN's_level_as_percent_of_HSE06's_gap": 16, "G₀W₀'s_level_above_its_valence_band_eV": 1.25, "as_percent_of_its_gap": 22, "steps": [{"from_charge": 3, "to_charge": 2, "G₀W₀'s_level_with_the_atoms_held_eV": 4.76, "r²SCAN's_relaxation_energy_eV": 3.41, "change_in_a_larger_supercell_eV": -0.1}]}}}}, "HSE06": {"method": {"name": "HSE06 supercell at one k-point, with the atoms relaxed from where r²SCAN left them after a search in PBEsol, and corrected for its size, with r²SCAN's changes of energy in a larger supercell of 144 atoms", "program": "Our DFT code, after the semilocal runs in VASP 6.6.1, with our own scripts for the search, the relaxations and the size correction", "known_error": "As it's run here, 22 levels of single acceptors were 0.12 eV from measured ones on average, or 29% of their mean depth. It gave no value for 2 more, which may be the harder ones. The tests of the method as it's run here weren't blind: the calculation, and our rules for which values count, were refined after results on those cases had been seen, though nothing was fitted to them."}, "values": {"host_band_gap_eV": 5.36, "stable_charges": null, "transition_levels": [{"charges": "+3/+2", "above_valence_band_eV": 1.01, "below_conduction_band_eV": 4.34}, {"charges": "+2/-1", "above_valence_band_eV": null, "below_conduction_band_eV": null}]}}, "DD-RSH-CAM": {"method": {"name": "DD-RSH-CAM supercell at one k-point, with the atoms relaxed from where r²SCAN left them after a search in PBEsol, and corrected for its size, with r²SCAN's changes of energy in a larger supercell of 144 atoms", "program": "Our DFT code, after the semilocal runs in VASP 6.6.1, with our own scripts for the search, the relaxations and the size correction", "known_error": "As it's run here, 20 levels of single acceptors were 0.53 eV from measured ones on average, or 122% of their mean depth, and mostly too deep. We count that as a miss. It gave no value for 4 more, which may be the harder ones. The tests of the method as it's run here weren't blind: the calculation, and our rules for which values count, were refined after results on those cases had been seen, though nothing was fitted to them."}, "values": {"host_band_gap_eV": 6.52, "stable_charges": null, "transition_levels": [{"charges": "+3/+2", "above_valence_band_eV": 1.73, "below_conduction_band_eV": 4.8}, {"charges": "+2/-1", "above_valence_band_eV": null, "below_conduction_band_eV": null}]}}}, "formation_energy_from_the_elements_in_mid_gap": {"about": "The guest comes from its element at 0 K, and any atom that it replaces returns to its own, so no compound limits their chemical potentials. The Fermi level is in the middle of HSE06's gap, and each method has its own lowest charge there. The elements have r²SCAN's structures and magnetic orders in each method, but for weak moments and moves worth under 0.05 eV, and any change that r²SCAN found in a larger supercell is added in each. Unless it's noted otherwise, the r²SCAN and rev-vdW-DF2 values are VASP's, shifted by our DFT code's difference from it on single points in r²SCAN. The HSE06 value comes from the same code and supercells as its levels, with no dispersion forces. The rev-vdW-DF2 value comes from single points in VASP on r²SCAN's structures and spins, at each charge within 0.5 eV of the lowest in r²SCAN. HSE06's and rev-vdW-DF2's formation energies haven't been checked against measurements. HSE06's value rests on elemental Hf, and a hybrid is poorly suited to a metal with partly filled d bands. The shift of VASP's values is 0.27 eV downwards.", "r²SCAN": {"program": "VASP, shifted towards our DFT code", "charge": -1, "energy_eV": 6.31}, "HSE06": {"program": "our DFT code", "charge": -1, "energy_eV": 6.14, "by_charge_with_fermi_level_at_valence_band_top_eV": {"−1": 8.82}}, "rev-vdW-DF2": {"program": "VASP, shifted towards our DFT code", "charge": -1, "energy_eV": 5.81}, "agreement": {"on_the_sign": "they agree", "spread_eV": 0.5, "spread_as_percent_of_the_mean_size": 8}}, "explaining_quantities": {"about": "These are for the first supercell, and the charges that came out stable, except those whose energy is only an estimate. Each functional relaxes from the last one's structure, and stops once it's predicted to gain under 8 meV more (16 in r²SCAN, after its first step), so distances may be a few hundredths of an Å off its own minimum, or still the last one's. One k-point can split bonds that should be equal, by as much as 6% for a soft centre in a narrow gap, and so a splitting of that size doesn't show a real distortion. A guest's move off its site may be false too. Orbitals are Kohn–Sham ones at the supercell's one k-point, which misses the band edges, and count from that functional's own valence-band top with no correction for the cell's charge, so they aren't transition levels. The nearest atoms needn't all be bonded.", "host_band_edges_on_r²SCAN's_structure_with_the_mean_potentials_aligned": {"r²SCAN": {"valence_band_top_eV": 0.0, "conduction_band_bottom_eV": 4.17}, "HSE06": {"valence_band_top_eV": -0.7, "conduction_band_bottom_eV": 4.59}}, "host_static_permittivity_in_r²SCAN_principal_values": [27.3, 30.3, 32.2], "r²SCAN": {"moments_and_shares": "within VASP's atomic spheres", "nearest_atoms_of_the_replaced_atom_Å": {"O": [2.08, 2.08, 2.09, 2.09, 2.09, 2.09]}, "by_charge": {"+3": {"is_settled": false, "no_atom_moved_in_this_functional": true, "nearest_atoms_Å": {"O": [1.42, 1.45, 1.46, 1.83, 2.67], "Hf": [2.55]}, "guest_off_its_site_Å": 0.98, "largest_move_of_a_host_atom_Å": 1.79, "the_cell's_moment_μB": 0, "highest_filled_orbital": {"eV": -0.09, "percent_on_the_guest": 0}, "lowest_empty_orbital": {"eV": 3.26, "percent_on_the_guest": 1}}, "+2": {"is_settled": false, "no_atom_moved_in_this_functional": true, "nearest_atoms_Å": {"O": [1.46, 1.47, 1.5, 1.61, 2.5], "Hf": [2.61]}, "guest_off_its_site_Å": 0.86, "the_cell's_moment_μB": 1, "moment_on_the_guest_μB": -0.01, "highest_filled_orbital": {"eV": -0.08, "percent_on_the_guest": 0}, "lowest_empty_orbital": {"eV": 1.29, "percent_on_the_guest": 0}}, "-1": {"is_settled": false, "no_atom_moved_in_this_functional": true, "nearest_atoms_Å": {"O": [1.4, 1.42, 1.42, 2.68, 3.11], "Zr": [3.12]}, "guest_off_its_site_Å": 1.18, "largest_move_of_a_host_atom_Å": 0.43, "the_cell's_moment_μB": 0, "highest_filled_orbital": {"eV": -0.1, "percent_on_the_guest": 0}, "lowest_empty_orbital": {"eV": 4.36, "percent_on_the_guest": 0}}}}, "HSE06": {"moments_and_shares": "Hirshfeld's and Voronoi's, in our DFT code", "nearest_atoms_of_the_replaced_atom_Å": {"O": [2.09, 2.09, 2.1, 2.1, 2.1, 2.1]}, "by_charge": {"+3": {"is_settled": false, "nearest_atoms_Å": {"O": [1.41, 1.43, 1.44, 1.84, 2.65], "Hf": [2.55]}, "guest_off_its_site_Å": 0.98, "largest_move_of_a_host_atom_Å": 1.8, "the_cell's_moment_μB": 0, "highest_filled_orbital": {"eV": -0.06, "percent_on_the_guest": 0}, "lowest_empty_orbital": {"eV": 5.13, "percent_on_the_guest": 1}}, "+2": {"is_settled": false, "nearest_atoms_Å": {"O": [1.44, 1.45, 1.48, 1.63, 2.48], "Hf": [2.6]}, "guest_off_its_site_Å": 0.88, "largest_move_of_a_host_atom_Å": 1.66, "the_cell's_moment_μB": 1, "moment_on_the_guest_μB": 0.01, "highest_filled_orbital": {"eV": -0.07, "percent_on_the_guest": 0}, "lowest_empty_orbital": {"eV": 3.05, "percent_on_the_guest": 1}}, "-1": {"is_settled": false, "nearest_atoms_Å": {"O": [1.4, 1.41, 1.41, 2.68], "Zr": [3.12, 3.12]}, "guest_off_its_site_Å": 1.18, "largest_move_of_a_host_atom_Å": 0.44, "the_cell's_moment_μB": 0, "highest_filled_orbital": {"eV": -0.11, "percent_on_the_guest": 0}, "lowest_empty_orbital": {"eV": 5.53, "percent_on_the_guest": 0}}}}, "DD-RSH-CAM": {"moments_and_shares": "Hirshfeld's and Voronoi's, in our DFT code", "nearest_atoms_of_the_replaced_atom_Å": {"O": [2.09, 2.09, 2.09, 2.09, 2.1, 2.1]}, "by_charge": {"+3": {"is_settled": false, "nearest_atoms_Å": {"O": [1.4, 1.42, 1.44, 1.84, 2.66], "Hf": [2.54]}, "guest_off_its_site_Å": 1.0, "largest_move_of_a_host_atom_Å": 1.82, "the_cell's_moment_μB": 0, "highest_filled_orbital": {"eV": -0.05, "percent_on_the_guest": 1}, "lowest_empty_orbital": {"eV": 6.49, "percent_on_the_guest": 2}}, "+2": {"is_settled": false, "nearest_atoms_Å": {"O": [1.44, 1.45, 1.47, 1.64, 2.48], "Hf": [2.58]}, "guest_off_its_site_Å": 0.9, "largest_move_of_a_host_atom_Å": 1.69, "the_cell's_moment_μB": 1, "moment_on_the_guest_μB": 0.01, "highest_filled_orbital": {"eV": -0.07, "percent_on_the_guest": 0}, "lowest_empty_orbital": {"eV": 4.76, "percent_on_the_guest": 1}}, "-1": {"is_settled": false, "nearest_atoms_Å": {"O": [1.39, 1.4, 1.4, 2.66], "Zr": [3.11, 3.11]}, "guest_off_its_site_Å": 1.21, "largest_move_of_a_host_atom_Å": 0.46, "the_cell's_moment_μB": 0, "highest_filled_orbital": {"eV": -0.11, "percent_on_the_guest": 0}, "lowest_empty_orbital": {"eV": 6.69, "percent_on_the_guest": 0}}}}}, "structure": {"host": {"relaxed_in": "r²SCAN", "relaxed_by": "our DFT code", "cell": {"a": 6.855, "b": 6.871, "c": 3.238}, "sites": [["Hf", "2a", 0, 0, 0], ["Zr", "2c", 0.5, 0, 0.5], ["O", "4g", 0.3043, 0, 0], ["O", "4j", 0, 0.1935, 0.5]], "starting_structure": "a calculated one from the Materials Project"}, "defect_in_r²SCAN": {"supercell_vectors_Å": [[6.855, -6.871, 0.0], [-6.855, -6.871, 0.0], [0.0, 0.0, -9.715]], "the_16_nearest_atoms_from_the_guest_by_charge_Å": {"+3, not settled": [["O", 1.27, 0.03, 0.63], ["O", -0.39, -1.15, -0.79], ["O", -0.45, 1.2, -0.69], ["O", -1.2, -0.03, 1.38], ["Hf", -0.64, 0.15, -2.47], ["O", -0.79, -1.12, 2.29], ["O", -2.55, -0.13, 0.97], ["O", 1.46, 0.08, -2.53], ["Zr", 2.86, 0.04, -0.95], ["Zr", -0.59, -3.32, -0.87], ["O", 0.72, -3.4, 0.76], ["Zr", 2.71, 0.04, 2.31], ["Zr", -0.6, 3.44, -0.83], ["O", 0.71, 3.44, 0.8], ["O", 2.83, -2.08, -0.87], ["O", 2.81, 2.15, -0.87]], "+2, not settled": [["O", -1.33, 0.01, 0.59], ["O", 0.34, -1.2, -0.79], ["O", 0.29, 1.18, -0.88], ["O", 1.1, 0.23, 1.16], ["O", 2.37, 0.01, 0.8], ["Hf", 0.51, -0.02, -2.56], ["O", 0.33, -1.51, 2.57], ["O", -1.58, -0.07, -2.6], ["Zr", -2.92, -0.03, -0.99], ["Zr", 0.45, 3.36, -0.9], ["Zr", 0.46, -3.39, -0.89], ["O", -0.86, 3.36, 0.74], ["Zr", -2.77, -0.05, 2.27], ["O", 2.58, -0.06, -2.52], ["O", -0.88, -3.53, 0.69], ["O", -2.94, 2.08, -0.94]], "-1, not settled": [["O", -1.21, -0.7, 0.0], ["O", 0.53, 0.38, -1.26], ["O", 0.53, 0.39, 1.26], ["O", -0.62, 2.61, 0.0], ["O", 2.97, -0.93, 0.0], ["Zr", 0.75, 2.57, 1.61], ["Zr", 0.75, 2.58, -1.6], ["O", 0.74, -2.39, 1.93], ["O", 0.74, -2.39, -1.93], ["Zr", -2.68, -0.89, 1.66], ["Zr", -2.68, -0.89, -1.65], ["O", 2.11, 2.57, 0.0], ["O", -2.68, 1.21, -1.59], ["O", -2.68, 1.22, 1.6], ["Hf", 0.75, -0.9, -3.16], ["Hf", 0.75, -0.91, 3.18]]}}}, "notes": {"on all the methods": ["Charges from +3 to −1 were calculated, in a supercell of 72 atoms whose images lie 9.7 Å apart. There, at one mean-value k-point, away from Γ, VASP relaxed 62 defect structures with PBEsol, and then, with r²SCAN, the best at each charge that the defect held. A relaxation stops, often at its first step in the second functional, once it is predicted to gain under 4 meV more in the first or 8 meV in the second (16 after its first step), and that gain is counted. One that runs out of steps may have up to 50 meV left. The size correction (after Kumagai and Oba) uses a static permittivity of 27 to 32 by axis. Of the structures in PBEsol, 36 began from random distortions, at charges of +3, +2 and −1, and 19 of these came to no usable end. Where PBEsol left other forms near the best there, the lowest few were relaxed in r²SCAN too. Last, five in PBEsol began from the best structure of a nearby charge. That stage found no clearly lower state that is counted.", "This B has no valence electron left to give once the defect's charge is −1, so at +3 the further holes are on the host's atoms.", "Only the nearest neighbours are listed, so longer bonds may be left out.", "Every value leaves out spin–orbit coupling, which in r²SCAN hardly changes the host's gap.", "The host was relaxed with its symmetry kept. On a coarser k-mesh that both codes took, VASP's gap with the supercell's PAW files differs from our DFT code's in HSE06 by −0.014 eV (−0.3%), and in DD-RSH-CAM by −0.007 eV (−0.1%).", "DD-RSH-CAM's share of exact exchange comes from the electronic permittivity in r²SCAN, and wasn't made self-consistent. Fitted to the screening in the random-phase approximation on r²SCAN's bands, its inverse range is 1.44 Å⁻¹.", "The search can still miss a lower structure. In 91 settled defects of a random sample, twelve further random starting structures at each charge that they held lowered the least energy at some Fermi level by over 0.1 eV in 11, in r²SCAN's first supercell. The median of those falls was 0.4 eV (17% of the gap), and the largest 1.9 eV. Counting unstable charges too, 27 of 424 states fell by over 0.1 eV. This record's values include no such further random structures.", "To scale any error here, 0.1 eV is 1.9% of this crystal's gap in HSE06. The tests and other runs of ours that the methods' notes cite mostly used earlier builds of the programs."], "on r²SCAN": ["Aligned by the mean electrostatic potential, HSE06's valence-band top lies 0.70 eV below r²SCAN's, and its conduction-band bottom 0.42 eV above r²SCAN's, whose gap is 4.17 eV with the supercell's settings. Unless it is said below, a deep level stays put while those edges move, so its depth changes by that edge's shift.", "With r²SCAN, VASP also relaxed the states that are stable or nearly so in a larger supercell, of 144 atoms whose images lie 13.7 Å apart, and corrected them likewise. That changed their energies by +0.08 eV at +3, −0.02 eV at +2, −0.03 eV at +1, −0.02 eV at 0, −0.01 eV at 0 with the hole trapped and −0.04 eV at −1. The results include those changes, while the structures and the relaxation that follows a capture are the first cell's. Any other charge takes the change of the nearest one that was repeated without a trapped carrier. Counting from the valence-band top, the first cell alone gave (+3/−1) at 0.92 eV. Not all of that is settled. A still larger cell might move (+3/+2) by up to as much again, either way.", "At a charge of −1, it has 3 O at 1.41 Å, where Hf had 6 O at 2.09 Å (of which 3 O are now 3.11 to 3.16 Å away), and lies 1.2 Å off the site. At a charge of +2, with one unpaired electron and 80% of the atoms' spin on two O, it has 4 O at 1.46 to 1.61 Å, where Hf had 6 O at 2.09 Å (of which 2 O are now 2.50 to 2.99 Å away), and lies 0.9 Å off the site, and one O atom has moved 1.7 Å towards the defect's site, and two O have formed a bond of 1.34 Å. At a charge of +3, it has 4 O at 1.42 to 1.83 Å, where Hf had 6 O at 2.09 Å (of which 2 O are now 2.67 to 2.73 Å away), and lies 1.0 Å off the site, and one O atom has moved 1.8 Å towards the defect's site, and two O have formed a bond of 1.41 Å.", "The following capture's numbers are only for information, and aren't settled, since one of its two states is never stable. At a charge of 0 the defect can capture an electron from the conduction-band bottom, which frees 4.43 eV. The atoms then move, by 3.1 amu^½ Å in mass-weighted distance, and give 1.36 eV to phonons, so the emission peaks at 3.07 eV. Of that relaxation, 0.37 eV is the correction for the cell's size, mostly for the ions' polarisation beyond it. The motion and its forces are only those within the cell. By the forces that set off that motion, the phonons' mean energy is 53 meV, and so the Huang–Rhys factor is 26. That makes the band 0.63 eV wide at half its height in the cold, and 0.72 eV at 300 K. The two states' parabolas cross 1.7 eV up, which is the classical barrier to capture without light. Any error in HSE06's gap passes into these energies. This capture is at the level (0/−1), 0.86 eV above the valence-band top and 4.43 eV below the conduction-band bottom. That isn't among the levels above, since the state at a charge of 0 misses being stable by 0.04 eV where it comes nearest. In that state the hole traps itself. 74% of its orbital is on one O, with 8% on another O nearby. The first O's bond to Hf, of 1.93 Å, lengthens by 0.14 Å, and its bond to Zr, of 1.95 Å, lengthens by 0.17 Å.", "The closed shell at a charge of +1 came out unstable beside a stable open one, from whose structure it may not have been started. So a lower form or spin of it may have been missed, and its energy and levels aren't settled.", "These numbers aren't settled, and are only for information. The charges that came out stable are +3, +2 and −1. With the Fermi level at the valence-band top, the formation energy came out at 7.75 eV at a charge of +1. Counted from the valence-band top, the runs put the level (+2/−1) at 0.90 eV.", "With the Fermi level at the valence-band top, the formation energy is 8.09 eV at a charge of 0. By these runs that charge is never stable.", "Its structure at a charge of +1 isn't described here, and may differ by bonds that are broken or made. HSE06 often makes so wide a gap too narrow, by a few tenths of an eV or, in the widest, by over 2 eV, so levels may lie further from one edge or both than is given, and one just inside the true gap may be missed. The edges' error also passes into the formation energies of charged states, and of those with a shallow or localised carrier.", "At a charge of +3 or +2, some of the holes are in a bond between the host's own O atoms. In r²SCAN the lowest such bond that we found in the perfect crystal, calculated likewise, has its own level (+2/0) 0.01 eV above the valence-band top. The perfect crystal wasn't tried with several such bonds, which may attract each other, so a level at which a second one forms may still be the host's.", "The formation energies count from the elements at 0 K, and not from a real growth, since a compound that limits that is held out so that predictions can be checked on it. So they don't tell how readily the defect forms, and may be below zero.", "Between the charges +3 and +2 this B's Bader charge changes by only 0.01 e, so the carriers that make that difference probably lie mostly on the host's atoms.", "Between the charges +2 and −1 this B's Bader charge changes by only 0.01 e, so the carriers that make that difference probably lie mostly on the host's atoms."], "on HSE06": ["Our DFT code then relaxed the perfect cell and six of the defect's structures in HSE06, on the same lattice. The perfect cell's atoms moved by up to 0.01 Å, which gained 0.09 eV, and the defect's structures were given the same moves beforehand. The valence-band top and the gap of 5.36 eV are HSE06's by our DFT code for the crystal's own cell, whose atoms were relaxed likewise, but on a k-mesh and with its symmetry kept. That widened the gap by 0.06 eV.", "The study in r²SCAN has these doubts. The closed shell at a charge of +1 came out unstable beside a stable open one, from whose structure it may not have been started. So a lower form or spin of it may have been missed, and its energy and levels aren't settled. The hybrid started only from its structures, so a level beside a charge of +1 isn't settled here either.", "At each structure's end our DFT code searched for a lower electronic state, with the net spin free. The atoms were held in that search, so it can miss a state that is lower only once they have moved. For the states that count it found none more than 0.03 eV lower.", "With r²SCAN, VASP also relaxed the states that are stable or nearly so in a larger supercell, of 144 atoms whose images lie 13.7 Å apart, and corrected them likewise. That changed their energies by +0.08 eV at +3, −0.02 eV at +2, −0.03 eV at +1, −0.01 eV at 0 and −0.04 eV at −1. HSE06 wasn't run in that cell, and its energies at those charges are given the same changes. A still larger cell might move a level by up to as much again, either way. Any other charge takes the change of the nearest one that was repeated without a trapped carrier. Where its own hole is spread and not trapped, that state takes the change of the one without it.", "As the Fermi level rises through the gap, the defect's charge seems to go from +3 to +2, then −1. (+3/+2) lies 1.01 eV above the valence-band top and 4.34 eV below the conduction-band bottom. (+2/−1) isn't settled, and came out 1.06 eV above the valence-band top and 4.30 eV below the conduction-band bottom. It takes more than one electron at once (negative U), and there the charge +1 lies 0.62 eV higher and 0 lies 0.32 eV higher.", "Counting from the valence-band top, the study from r²SCAN's energies, in HSE06's gap of 5.30 eV on r²SCAN's structure, has (+3/+2) at 0.86 eV; (+2/−1) at 0.90 eV. Not all of that study's levels are settled.", "At a charge of −1, it has 3 O at 1.41 Å, where Hf had 6 O at 2.10 Å (of which 3 O are now 3.14 Å away), and lies 1.2 Å off the site. At a charge of +2, with one unpaired electron and 90% of the atoms' spin on two O, it has 4 O at 1.44 to 1.63 Å, where Hf had 6 O at 2.10 Å (of which 2 O are now 2.48 to 3.04 Å away), and lies 0.9 Å off the site, and one O atom has moved 1.7 Å towards the defect's site, and two O have formed a bond of 1.29 Å. At a charge of +3, it has 4 O at 1.41 to 1.84 Å, where Hf had 6 O at 2.10 Å (of which 2 O are now 2.65 to 2.72 Å away), and lies 1.0 Å off the site, and one O atom has moved 1.8 Å towards the defect's site, and two O have formed a bond of 1.39 Å.", "The defect's own relaxation in HSE06 gained 0.09 eV at +3, 0.12 eV at +2, 0.03 eV at +1, 0.04 eV at 0 and 0.03 eV at −1.", "The following capture's numbers are only for information, and aren't settled, since one of its two states isn't counted as stable. At a charge of 0 the defect can capture an electron from the conduction-band bottom, which frees 4.62 eV. Of that relaxation, 0.34 eV is the correction for the cell's size, mostly for the ions' polarisation beyond it. The motion and its forces are only those within the cell. By the forces that set off that motion, the phonons' mean energy is 50 meV, and so the Huang–Rhys factor is 34. That makes the band 0.68 eV wide at half its height in the cold, and 0.79 eV at 300 K. The two states' parabolas cross 1.3 eV up, which is the classical barrier to capture without light. Any error in HSE06's gap passes into these energies. This capture is at the level (0/−1), 0.74 eV above the valence-band top and 4.62 eV below the conduction-band bottom. That isn't among the levels above, since the state at a charge of 0 misses being stable by 0.32 eV where it comes nearest. In that state, with one unpaired electron and 82% of the atoms' spin on one O, it has 3 O at 1.41 Å, where Hf had 6 O at 2.10 Å (of which 3 O are now 3.12 Å away), and lies 1.2 Å off the site.", "HSE06 often makes so wide a gap too narrow, by a few tenths of an eV or, in the widest, by over 2 eV, so levels may lie further from one edge or both than is given, and one just inside the true gap may be missed.", "The search can miss holes that are trapped on separate anions, and the hybrid was given a further start for them only where its notes say so, on one choice of atoms. So a state with several holes may lie lower than any here, by some tenths of an eV or more, which would move or add levels on the valence band's side.", "At a charge of +3 or +2, some of the holes are in a bond between the host's own O atoms. In HSE06 the lowest such bond that we found in the perfect crystal, calculated likewise, has its own level (+2/0) 0.17 eV above the valence-band top. The perfect crystal wasn't tried with several such bonds, which may attract each other, so a level at which a second one forms may still be the host's."], "on DD-RSH-CAM": ["Our DFT code then relaxed the perfect cell and six of the defect's structures in DD-RSH-CAM, on the same lattice. The perfect cell's atoms moved by up to 0.02 Å, which gained 0.13 eV, and the defect's structures were given the same moves beforehand. The valence-band top and the gap of 6.52 eV are DD-RSH-CAM's by our DFT code for the crystal's own cell, whose atoms were relaxed likewise, but on a k-mesh and with its symmetry kept. That widened the gap by 0.09 eV. DD-RSH-CAM's share of exact exchange falls from 100% at short range to 22% at long range, which is the inverse of the crystal's electronic permittivity, and is half way between at 0.3 Å. Where a band edge is made of d levels whose shell isn't full, DD-RSH-CAM's gap can be far too wide: by 1 to 3 eV in the monoxides from MnO to NiO (Liu et al., 2020, J. Phys.: Condens. Matter 32, 015502). In our tests it is 0.7 eV too wide in TiO₂, whose shell is empty, and in LiCoO₂, whose cobalt has no moment, it is 6.5 eV where HSE06 gives 4.2.", "The study in r²SCAN has these doubts. The closed shell at a charge of +1 came out unstable beside a stable open one, from whose structure it may not have been started. So a lower form or spin of it may have been missed, and its energy and levels aren't settled. The hybrid started only from its structures, so a level beside a charge of +1 isn't settled here either.", "At each structure's end our DFT code searched for a lower electronic state, with the net spin free. The atoms were held in that search, so it can miss a state that is lower only once they have moved. For the states that count it found none more than 0.03 eV lower.", "With r²SCAN, VASP also relaxed the states that are stable or nearly so in a larger supercell, of 144 atoms whose images lie 13.7 Å apart, and corrected them likewise. That changed their energies by +0.08 eV at +3, −0.02 eV at +2, −0.03 eV at +1, −0.01 eV at 0 and −0.04 eV at −1. DD-RSH-CAM wasn't run in that cell, and its energies at those charges are given the same changes. A still larger cell might move a level by up to as much again, either way. Any other charge takes the change of the nearest one that was repeated without a trapped carrier. Where its own hole is spread and not trapped, that state takes the change of the one without it.", "As the Fermi level rises through the gap, the defect's charge seems to go from +3 to +2, then −1. (+3/+2) lies 1.73 eV above the valence-band top and 4.80 eV below the conduction-band bottom. (+2/−1) isn't settled, and came out 1.82 eV above the valence-band top and 4.70 eV below the conduction-band bottom. It takes more than one electron at once (negative U), and there the charge +1 lies 0.73 eV higher and 0 lies 0.06 eV higher.", "Counting from the valence-band top, the study from r²SCAN's energies, in HSE06's gap of 5.3 eV, has (+3/+2) at 0.86 eV; (+2/−1) at 0.90 eV. That puts (+3/+2) 4.44 eV and (+2/−1) 4.39 eV below HSE06's conduction-band bottom. Not all of that study's levels are settled.", "At a charge of −1, it has 3 O at 1.40 Å, where Hf had 6 O at 2.10 Å (of which 3 O are now 3.18 Å away), and lies 1.2 Å off the site. At a charge of +2, with one unpaired electron and 93% of the atoms' spin on two O, it has 4 O at 1.44 to 1.64 Å, where Hf had 6 O at 2.10 Å (of which 2 O are now 2.48 to 3.09 Å away), and lies 0.9 Å off the site, and one O atom has moved 1.7 Å towards the defect's site, and two O have formed a bond of 1.28 Å. At a charge of +3, it has 4 O at 1.40 to 1.84 Å, where Hf had 6 O at 2.10 Å (of which 2 O are now 2.66 to 2.73 Å away), and lies 1.0 Å off the site, and one O atom has moved 1.8 Å towards the defect's site, and two O have formed a bond of 1.38 Å.", "The defect's own relaxation in DD-RSH-CAM gained 0.20 eV at +3, 0.26 eV at +2, 0.09 eV at +1, 0.08 eV at 0 and 0.07 eV at −1.", "The following capture's numbers are only for information, and aren't settled, since one of its two states isn't counted as stable. At a charge of 0 the defect can capture an electron from the conduction-band bottom, which frees 4.76 eV. The atoms then move, by 3.5 amu^½ Å in mass-weighted distance, and give 1.72 eV to phonons, so the emission peaks at 3.04 eV. Of that relaxation, 0.36 eV is the correction for the cell's size, mostly for the ions' polarisation beyond it. The motion and its forces are only those within the cell. By the forces that set off that motion, the phonons' mean energy is 52 meV, and so the Huang–Rhys factor is 33. That makes the band 0.70 eV wide at half its height in the cold, and 0.80 eV at 300 K. The two states' parabolas cross 1.3 eV up, which is the classical barrier to capture without light. Any error in DD-RSH-CAM's gap passes into these energies. This capture is at the level (0/−1), 1.76 eV above the valence-band top and 4.76 eV below the conduction-band bottom. That isn't among the levels above, since the state at a charge of 0 misses being stable by 0.06 eV where it comes nearest. In that state, with one unpaired electron and 87% of the atoms' spin on one O, it has 3 O at 1.40 Å, where Hf had 6 O at 2.10 Å (of which 3 O are now 3.11 to 3.18 Å away), and lies 1.2 Å off the site.", "The search can miss holes that are trapped on separate anions, and the hybrid was given a further start for them only where its notes say so, on one choice of atoms. So a state with several holes may lie lower than any here, by some tenths of an eV or more, which would move or add levels on the valence band's side.", "At a charge of +3 or +2, some of the holes are in a bond between the host's own O atoms. In DD-RSH-CAM the lowest such bond that we found in the perfect crystal, calculated likewise, has its own level (+2/0) 0.93 eV above the valence-band top. The perfect crystal wasn't tried with several such bonds, which may attract each other, so a level at which a second one forms may still be the host's."]}, "run_times": ["HSE06 single point, with a search for lower states, in our DFT code, 2 runs (72 atoms): 323 to 1,116 s each on 8 vCPUs (Intel Xeon).", "HSE06 relaxation, with a search for lower states, in our DFT code, 7 runs (72 atoms): 736 to 5,159 s each on 8 vCPUs (AMD EPYC, Intel Xeon).", "HSE06 band edges of the host in our DFT code (6 atoms): 9 s on 16 vCPUs (AMD EPYC).", "HSE06 relaxation of the host's own cell in our DFT code (6 atoms): 38 s on 8 vCPUs (Intel Xeon).", "HSE06 band edges of the host in our DFT code (6 atoms): 15 s on 8 vCPUs (AMD EPYC).", "DD-RSH-CAM single point, with a search for lower states, in our DFT code, 2 runs (72 atoms): 287 to 1,884 s each on 8 vCPUs (AMD EPYC, Intel Xeon).", "DD-RSH-CAM relaxation, with a search for lower states, in our DFT code, 7 runs (72 atoms): 1,350 to 2,904 s each on 8 vCPUs (AMD EPYC, Intel Xeon).", "DD-RSH-CAM band edges of the host in our DFT code (6 atoms): 15 s on 16 vCPUs (AMD EPYC).", "DD-RSH-CAM relaxation of the host's own cell in our DFT code (6 atoms): 37 s on 8 vCPUs (AMD EPYC).", "DD-RSH-CAM band edges of the host in our DFT code (6 atoms): 45 s on 8 vCPUs (Intel Xeon).", "HSE06 single point of a reference in our DFT code, 2 runs (2 to 12 atoms): 20 to 61 s each on 8 vCPUs (AMD EPYC).", "r²SCAN single point, with a search for lower states, in our DFT code, 4 runs (72 atoms): 69 to 168 s each on 8 vCPUs (AMD EPYC, Intel Xeon).", "r²SCAN single point of a reference in our DFT code, 2 runs (2 to 12 atoms): 4 to 7 s each on 8 vCPUs (AMD EPYC).", "G₀W₀ of the host in our DFT code (6 atoms): 7 s on 16 vCPUs (AMD EPYC).", "G₀W₀ of a doped supercell in our DFT code (72 atoms): 72 s on 16 vCPUs (AMD EPYC)."]}